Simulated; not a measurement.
{"formula": "RbGaAl2Cl8", "space_group": "R-3", "property": "relaxed structure and formation energy", "method": {"name": "r²SCAN+rVV10", "program": "dft"}, "notes": ["A learned potential took the relaxation's first steps, and DFT finished it. No distortion of lower symmetry was looked for, except any that an order of spins or orbitals brings, so the crystal may be unstable against one.", "The hull is built from a list of measured and predicted phases of these elements, in the same method. Most of those were relaxed by a learned potential and then loosely by DFT, which in a few left the potential's cell as it was.", "A label such as Cl1 counts that element's sites, in the structure's order.", "The formation energy is relative to bcc Rb, α-Ga, fcc Al and Cl₂ molecules.", "Our list of phases has no other structure of this formula, so none was compared.", "The gap of a halide in r²SCAN+rVV10 is typically 25 to 35% too narrow, by our tests."], "structure": {"cell": {"a": 6.526, "c": 27.157}, "sites": [["Rb", "3a", 0, 0, 0], ["Ga", "3b", 0, 0, 0.5], ["Al", "6c", 0, 0, 0.2555], ["Cl", "6c", 0, 0, 0.3343], ["Cl", "18f", 0.0009, 0.3824, 0.437]], "relaxed_in": "r²SCAN+rVV10", "before_relaxation": {"source": "a calculated one from the Alexandria database", "space_group": "R-3", "cell": {"a": 6.722, "c": 29.072}, "sites": [["Rb", "3a", 0, 0, 0], ["Ga", "3b", 0, 0, 0.5], ["Al", "6c", 0, 0, 0.2537], ["Cl", "6c", 0, 0, 0.3278], ["Cl", "18f", 0.0128, 0.3802, 0.4367]]}}, "values": {"formation_energy_eV_per_atom": -1.805, "energy_above_hull_meV_per_atom": 24, "cohesive_energy_eV_per_atom": 3.63, "band_gap_eV": 4.78, "gap_is_direct": false, "least_direct_gap_eV": 4.82, "density_g_per_cm3": 2.45, "volume_Å3_per_atom": 27.82, "magnetic_order": "none", "dimensions_of_bonding": 3, "is_polar": false, "nearest_neighbours_Å": {"Al–Cl": 2.14, "Ga–Cl": 3.02, "Rb–Cl": 3.48}, "neighbours": {"Rb": "12 Cl (6 at 3.48 and 6 at 3.77 Å) [RbCl₁₂ cuboctahedron]", "Ga": "6 Cl at 3.02 Å [GaCl₆ octahedron]", "Al": "4 Cl (1 at 2.14 and 3 at 2.15 Å) [AlCl₄ tetrahedron]", "Cl1": "1 Al at 2.14 Å and 3 Rb at 3.77 Å", "Cl2": "1 Al at 2.15 Å, 1 Ga at 3.02 Å (Al–Cl–Ga 119°) and 1 Rb at 3.48 Å"}, "lowest_mixture_of_other_formulas": [{"formula": "RbAlCl4", "space_group": "Pnma", "share_of_atoms": 0.5, "formation_energy_eV_per_atom": -2.105, "structure_is_from": "the Materials Project"}, {"formula": "AlCl3", "space_group": "C2/m", "share_of_atoms": 0.333, "formation_energy_eV_per_atom": -1.856, "structure_is_from": "the Materials Project"}, {"formula": "GaCl2", "space_group": "C2/m", "share_of_atoms": 0.125, "formation_energy_eV_per_atom": -1.258, "structure_is_by_analogy": true}, {"formula": "Ga", "share_of_atoms": 0.042}], "energy_above_that_mixture_meV_per_atom": 24}, "notes_on_the_results": {"notes": ["Through its 6 Cl, Ga shares corners with 6 Al. Through its 4 Cl, Al shares corners with 3 Ga. That count leaves out Rb.", "The GaCl₂ in the mixture lies 30 meV per atom below a measured form, which is in space group Pnna (COD 2107309).", "No moments survive from a start with parallel spins.", "The band gap is indirect, from a point near k = (0.1, 0.14, 0.17) to the zone-boundary point k = (0, 0, 1.5). The least direct gap lies at the zone-boundary point k = (0, 0, 1.5). Here k is in the reciprocal axes of the conventional cell."], "on_the_method": {"known_error": "On compounds with a large volume per atom in our tests, it missed measured formation enthalpies by 0.06 eV per atom and volumes by 1.7% on average. Its competing phases and elements may have used any of our builds. Put on one zero, their energies agreed within 0.13 meV per atom in nine of ten, but about one magnetic run in fifty ended in another state."}}, "run_times": {"relaxation_and_ground_state": ["The learned potential PET-MAD, first guess at the structure, which DFT may not use (12 atoms): 11 s on 4 vCPUs (Intel Xeon).", "r²SCAN+rVV10 single point (12 atoms, 32 k-points, spin-polarised): 17 s on 4 vCPUs (Intel Xeon).", "r²SCAN+rVV10 relaxation, 2 runs (12 atoms): 8 s (196 k-points, 2 steps) and 19 s (32 k-points, 7 steps) on 16 vCPUs.", "r²SCAN+rVV10 single point with band energies (12 atoms, 32 k-points, bands at 51 k-points): 7 s on 16 vCPUs (Intel Xeon).", "r²SCAN+rVV10 single point with band energies (12 atoms, 32 k-points, bands at 18 k-points): 10 s on 4 vCPUs (Intel Xeon).", "Together these used 12 vCPU-minutes."]}}